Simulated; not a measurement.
{"formula": "K2CuAuCl6", "space_group": "I4/mmm", "property": "relaxed structure and formation energy", "method": {"name": "r²SCAN+rVV10", "program": "dft"}, "notes": ["A learned potential took the relaxation's first steps, and DFT finished it. No distortion of lower symmetry was looked for, except any that an order of spins or orbitals brings, so the crystal may be unstable against one.", "The values with spin–orbit coupling rest on a further run, with no atom moved. All the others leave it out.", "The hull is built from a list of measured and predicted phases of these elements, in the same method. Most of those were relaxed by a learned potential and then loosely by DFT, which in a few left the potential's cell as it was.", "In our tests the cohesive energies of 22 transition metals missed by 0.4 eV per atom on average, and a compound carries its elements' errors in proportion.", "A label such as Cl1 counts that element's sites, in the structure's order.", "The formation energy is relative to bcc K, fcc Cu, fcc Au and Cl₂ molecules.", "r²SCAN binds monovalent Cu in halides too weakly against divalent Cu and the metal, by 0.3 to 0.5 eV for each Cu atom in our tests against measurement. So it makes the real CuCl, CuBr and CuI unstable, and halides with less Cu too stable.", "r²SCAN+rVV10 puts Cu's and Ag's filled d levels too high, so such a compound's gap is typically 1 to 2 eV too narrow, and can close."], "caution": "Some of these results are doubtful; see the notes after them.", "structure": {"cell": {"a": 6.93, "c": 10.383}, "sites": [["K", "4d", 0, 0.5, 0.25], ["Cu", "2a", 0, 0, 0], ["Au", "2b", 0, 0, 0.5], ["Cl", "4e", 0, 0, 0.2121], ["Cl", "8h", 0.2593, 0.2593, 0]], "relaxed_in": "r²SCAN+rVV10", "before_relaxation": {"source": "a calculated one from the Open Quantum Materials Database", "space_group": "I4/mmm", "cell": {"a": 7.071, "c": 10.586}, "sites": [["K", "4d", 0, 0.5, 0.25], ["Cu", "2a", 0, 0, 0], ["Au", "2b", 0, 0, 0.5], ["Cl", "4e", 0, 0, 0.2076], ["Cl", "8h", 0.2621, 0.2621, 0]]}}, "values": {"formation_energy_eV_per_atom": -1.312, "energy_above_hull_meV_per_atom": 20, "cohesive_energy_eV_per_atom": 3.08, "band_gap_eV": 0.1, "gap_is_direct": false, "least_direct_gap_eV": 0.19, "density_g_per_cm3": 3.67, "volume_Å3_per_atom": 24.93, "magnetic_order": "none", "formation_energy_with_spin_orbit_eV_per_atom": -1.314, "band_gap_with_spin_orbit_eV": 0.12, "least_direct_gap_with_spin_orbit_eV": 0.22, "dimensions_of_bonding": 3, "is_polar": false, "nearest_neighbours_Å": {"Cu–Cl": 2.2, "Au–Cl": 2.36, "K–Cl": 3.49}, "neighbours": {"K": "12 Cl (4 at 3.49 and 8 at 3.57 Å) [KCl₁₂ cuboctahedron]", "Cu": "6 Cl (2 at 2.20 and 4 at 2.54 Å, the nearest two 180° apart) [CuCl₆ octahedron, uneven bonds]", "Au": "6 Cl (4 at 2.36 and 2 at 2.99 Å) [AuCl₄ square]", "Cl1": "1 Cu at 2.20 Å, 1 Au at 2.99 Å (Cu–Cl–Au 180°) and 4 K at 3.49 Å", "Cl2": "1 Au at 2.36 Å, 1 Cu at 2.54 Å (Au–Cl–Cu 180°) and 4 K at 3.57 Å"}, "lowest_mixture_of_other_formulas": [{"formula": "KCuCl3", "space_group": "P2_1/c", "share_of_atoms": 0.5, "formation_energy_eV_per_atom": -1.425, "structure_is_from": "the Materials Project"}, {"formula": "KAuCl4", "space_group": "P2_1/c", "share_of_atoms": 0.4, "formation_energy_eV_per_atom": -1.166, "structure_is_from": "the Materials Project"}, {"formula": "KCl", "space_group": "Fm-3m", "share_of_atoms": 0.067, "formation_energy_eV_per_atom": -2.288, "structure_is_from": "the Materials Project"}, {"formula": "Au", "share_of_atoms": 0.033}], "energy_above_that_mixture_meV_per_atom": 20}, "notes_on_the_results": {"notes": ["With a gap as narrow as this crystal's, r²SCAN+rVV10 can put the wrong valley lowest, as it does in Ge.", "Through its 6 Cl, Cu shares corners with 6 Au. Through its 6 Cl, Au shares corners with 6 Cu. That count leaves out K.", "Another structure of this formula, one from the Materials Project in space group Fm-3m, lies 20 meV per atom above the crystal.", "No moments survive from a start with parallel spins.", "The band gap is indirect, from a point near k = (0.29, 0, 0.04) to a point near k = (0.5, 0, 0). At their nearest, the two edges' k-points lie 0.19 Å⁻¹ apart. The least direct gap lies at a point near k = (0.46, 0, 0). Here k is in the reciprocal axes of the conventional cell.", "Spin–orbit coupling changes the gap by at most a third, and on average narrows the direct gaps by under a third of the least one, so the bands are taken not to be inverted by it."], "on_the_method": {"known_error": "On compounds with a large volume per atom in our tests, it missed measured formation enthalpies by 0.06 eV per atom and volumes by 1.7% on average. Its competing phases and elements may have used any of our builds. Put on one zero, their energies agreed within 0.13 meV per atom in nine of ten, but about one magnetic run in fifty ended in another state."}}, "run_times": {"relaxation_and_ground_state": ["The learned potential PET-MAD, first guess at the structure, which DFT may not use (10 atoms): 10 s on 4 vCPUs (AMD EPYC).", "r²SCAN+rVV10 single point, 6 runs (10 atoms): from 8 s (75 k-points, light settings) to 17 s (200 k-points) on 4 vCPUs (Intel Xeon), summing to 81 s.", "r²SCAN+rVV10 relaxation (10 atoms, 75 k-points, 6 steps): 20 s on 4 vCPUs (Intel Xeon).", "r²SCAN+rVV10 single point with band energies (10 atoms, 5×5×5 k-mesh, bands at 60 k-points): 12 s on 16 vCPUs (Intel Xeon).", "r²SCAN+rVV10 single point with band energies, 2 runs (10 atoms, 5×5×5 k-mesh): 15 s (bands at 15 k-points) and 16 s (bands at 18 k-points) on 4 vCPUs (Intel Xeon).", "r²SCAN+rVV10+SOC single point with band energies, 2 runs (10 atoms, 75 k-points): 13 s (bands at 11 k-points) and 13 s (with a search for the band edges over many further k-points) on 16 vCPUs (Intel Xeon).", "Together these used 20 vCPU-minutes."]}}